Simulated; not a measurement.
{"formula": "YZnSi", "space_group": "P6_3/mmc", "property": "orbital make-up of the electronic states", "method": {"name": "r²SCAN, with Löwdin's projections of the states", "program": "our DFT code", "known_error": "In our tests on 61 crystals, our DFT code and VASP agreed within 0.05 eV on a centre and 1 point on a share nine times in ten, but another choice of orbitals often changes a share by 10 to 60% of itself, and typically moves a centre by 0.1 eV, or by 0.3 for an early metal's d and 0.7 for a metal's p."}, "notes": ["Our DFT code projects the states on free atoms' orbitals, made orthogonal by Löwdin's method, and our own script averages over energy, so counts and shares are approximate.", "A shell's centre is the mean energy of the middle 80% of its filled states, over all its element's atoms, and its marks are the means around their 10% and 90% points. Its count includes its share of the bonds, so a formally empty shell has one too.", "In our tests against measurement (in arXiv:1505.05245 and arXiv:2007.11150), r²SCAN put the d states of Zn and Cd 1.6 to 3.2 eV too high.", "Energies are from the Fermi level, and states are counted down to −17 eV. A shell may have gaps between its marks, so its centre is a mean and needn't be a level. Weight in a distant band can pull a mark far out, and the centre too.", "Densities of states are of both spins, and are converged to about 5%, except beside narrow peaks and in dips. Those at the Fermi level are averaged over about 0.1 eV, so beside a steep edge they take in its tail.", "The rest of the states lies in shells that aren't named, such as most elements' outer s, or in no orbital, as between the atoms. Most metals' empty p shells aren't projected on, so their neighbours' counts and shares take in part of that weight.", "The d shell of Y is wide enough to take in part of the neighbours' states, so its weight in the filled states and at the Fermi level can be too high."], "values": {"filled_shells": {"Y 4d": {"electrons_per_atom": 2.3, "centre_eV": -2.34, "lower_mark_eV": -7.3, "upper_mark_eV": -0.3}, "Zn 3d": {"electrons_per_atom": 9.9, "centre_eV": -7.82, "lower_mark_eV": -8.2, "upper_mark_eV": -7.4}, "Si 3p": {"electrons_per_atom": 3.6, "centre_eV": -2.82, "lower_mark_eV": -6.1, "upper_mark_eV": -1.2}}, "states_at_the_fermi_level_per_eV_per_atom": 0.39, "mean_states_per_eV_per_atom_in_ranges_from_the_fermi_level": {"−1.5 to 0 eV": 0.42, "−0.3 to 0 eV": 0.36, "0 to 0.3 eV": 0.4, "0 to 1.5 eV": 0.25}, "shares_at_the_fermi_level_percent": {"Y 4d": 75, "Si 3p": 11, "Zn 3d": 1, "the rest": 13}, "states_at_the_fermi_level_per_eV_per_atom_of_its_element": {"Y 4d": 0.86, "Zn 3d": 0.016, "Si 3p": 0.12}}, "structure": {"cell": {"a": 4.1, "c": 16.1}, "sites": [["Y", "2a", 0, 0, 0], ["Y", "2b", 0, 0, 0.25], ["Zn", "4f", "1/3", "2/3", 0.1327], ["Si", "4f", "1/3", "2/3", 0.6206]], "relaxed_in": "r²SCAN", "starting_structure": "a guess, made by putting other elements into another crystal's structure, and relaxing or resizing it with learned potentials"}, "ground_state": {"method": "r²SCAN", "program": "our DFT code", "energy_above_hull_meV_per_atom": 0, "magnetic_order": "none"}, "notes_on_the_results": {"notes": ["Within 1.5 eV of the Fermi level the density of states, per eV and atom and averaged over about 0.1 eV, is highest (0.73) at the lower end of that range. Within 1.5 eV of the Fermi level it is lowest (0.078) at +1.25 eV."]}, "run_times": {"this_property": ["Our DFT code, r²SCAN single point with density of states (12 atoms, 300 k-points, 1,444-point k-mesh for the density of states): 15 s on 16 vCPUs (AMD EPYC)."]}}